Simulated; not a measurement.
{"formula": "CeGdCu2O2Se2", "space_group": "P4mm", "property": "a calculation that gave no result", "of": {"calculation": "a fit to the energies of spin orders", "settings": {"transition": "Curie"}}, "method": {"name": "a fit to the energies of spin orders, for the crystal as relaxed in r²SCAN", "program": "The DFT code for the ground state"}, "notes": ["The remaining notes are on the crystal's structure and ground state.", "r²SCAN leaves the 4f electron of trivalent Ce at the Fermi level, which can make an insulator a metal. A partly filled 4f shell has several states in r²SCAN, and a calculation can end in one that is up to 0.1 eV per atom above the lowest. r²SCAN binds monovalent Cu in oxides too weakly against divalent Cu and the metal, by about 0.1 eV for each Cu atom in our test against measurement. So it makes Cu₂O unstable against CuO and Cu, though the real one is stable.", "Beside the open 4f shell of trivalent Ce, Eu or Yb, the gap in r²SCAN usually opens at the 4f levels, and was 4 to 8 times too narrow in our tests on five oxides.", "r²SCAN can choose the wrong magnetic order, or give one to a crystal that really has none."], "caution": "The crystal's structure or ground state is in some doubt; see the notes after the results.", "structure": {"cell": {"a": 3.962, "c": 8.763}, "sites": [["Ce", "1a", 0, 0, 0], ["Gd", "1b", 0.5, 0.5, 0.2715], ["Cu", "2c", 0.5, 0, 0.6347], ["O", "2c", 0.5, 0, 0.1427], ["Se", "1a", 0, 0, 0.4609], ["Se", "1b", 0.5, 0.5, 0.8093]], "relaxed_in": "r²SCAN", "starting_structure": "a calculated one from the Open Quantum Materials Database"}, "ground_state": {"method": "r²SCAN", "program": "dft", "energy_above_hull_meV_per_atom": 27, "magnetic_order": "ferrimagnetic", "kind_of_order_is_decided_in_this_method": false}, "notes_on_the_results": {"notes": ["The calculation in r²SCAN gave no ordering temperature. The couplings were to be fitted to the energies of collinear orders. 15 runs were made, in cells of up to 32 atoms, of which 4 are left out, for moments that changed their sizes or directions. The k-meshes have 36 to 72 points. The order's distortion, which is averaged out of the structure, is left out of these runs too. It lowers the calculated order, so the model can understate that order's stability and its ordering temperature. That leaves too few to fix the couplings, so there are no values. Spins that turn over or change size with their order don't follow a Heisenberg model.", "The remaining notes are on the crystal's structure and ground state.", "The magnetic order is undecided, since the lowest states are too close to rank with confidence.", "A distortion to a lower symmetry shifts atoms by up to 0.02 Å, which is averaged out in the structure that is given."]}, "run_times": {"this_calculation": ["r²SCAN single point, 9 runs (16 atoms, spin-polarised): from 1.7 min to 16 min (both of those: 64 k-points) on 4 vCPUs (Intel Xeon), summing to 56 min.", "r²SCAN single point, 6 runs (spin-polarised): from 2.6 min (16 atoms, 72 k-points) to 10 min (32 atoms, 36 k-points) on 16 vCPUs (Intel Xeon), summing to 37 min.", "Together these used 14 vCPU-hours."]}}